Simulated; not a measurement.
{"material": "amorphous AlInO₃ on GaN", "family": "amorphous insulators on GaN and silicon carbide", "design": {"channel": "GaN", "host": "Al", "guest": "In", "share": 0.5, "nitrogen": 0}, "what": "one periodic stack of amorphous AlInO₃ and GaN(0001), with two interfaces", "formula": "Al25Ga120In25H18N120O84", "method": "Quenched from the melt with the learned potential PET-MAD, and partly relaxed in r²SCAN with the channel's inner planes held. The barriers use this stack's line-up, HSE06 edges for the channel, and dielectric-dependent PBE0 edges for the vibrating glass. The channel is two mirrored halves, whose backs are capped with hydrogen and face each other across a gap.", "check_against_measurements": {"summary": "Barriers for holes were compared with 18 photoemission values from three groups, mostly of simple oxides on GaN. A change of insulator within one group's values was 0.63 eV off, against 1.03 eV for predicting no change, but among the metal oxides alone it was hardly better than predicting no change. Barriers for electrons failed the same check (1.6 eV off, no better than no change), and oxynitrides, the interface's own dipole and the other properties are unchecked.", "properties": {"barrier for holes": {"bar": "missed, with an error in a change of 0.63 eV, where 0.5 was allowed and predicting no change gives 1.03", "least_change_taken_as_resolved": "0.65 eV"}}, "failed": {"barrier for electrons": "an error in a change of 1.63 eV, against a bar of 0.50 and 1.60 for predicting no change"}}, "known_limit": "Against 12 measured cases on GaN and SiC, ten of this method's conduction edges were within about 0.8 eV, as often high as low. MgO's was about 3 eV too low, and that of an oxide of Al and Ti 1.5 eV too high. So a change in the barrier for electrons between insulators was no better than predicting none.", "caveats": ["By our own rule, a cell is partly crystallised if its cations' strongest Bragg peak is over half a perfect crystal's. Glassy ones have 0.15 to 0.4 of it, and some lie between.", "The hybrid's gaps of these glasses can miss those of real films by about 2 eV either way. Silica's is 9.9 eV against a measured 8.9 (Afanas'ev and Stesmans, 2000), and MgO's barriers on GaN are 2.3 eV for holes and 0.1 for electrons, against a measured 1.2 and 2.8 (Supardan and colleagues, 2019)."], "against_photoemission": "This very pair wasn't compared. In the check's Al₂O₃ on GaN, the insulator's conduction edge over the channel's valence edge is 0.13 eV above the median of 3 series of measurements (whose values span 0.8 eV), and the barrier for holes is within 0.1 eV of the median of 2 series of measurements (whose values span 0.8 eV). In the check's Al₀.₆₄Ti₀.₃₆O₁.₆₈ on GaN, the insulator's conduction edge over the channel's valence edge is 1.55 eV above one group's measured value, and the barrier for holes is 0.66 eV above one group's measured value. This design may miss by another amount.", "quench_ps": 13.8, "partly_crystallised": false, "strongest_bragg_peak_of_the_cations": 0.207, "barriers_ev": {"electrons": -0.159, "holes": 1.258}, "r2scan_gap_at_one_k_point_ev": 1.744, "largest_force_left_ev_angstrom": 0.046, "structure_from_learned_potential": {"lattice_angstrom": [[9.567, 5.524, 0.0], [-9.567, 5.524, 0.0], [0.0, 0.0, 46.811]], "sites_fractional": [["Ga", 0.006, 0.5023, 0.6], ["Ga", 0.1678, 0.8389, 0.5978], ["Ga", 0.0027, 0.0008, 0.5984], ["Ga", 0.1681, 0.3353, 0.6026], ["Ga", 0.3368, 0.6689, 0.5979], ["Ga", 0.3372, 0.1659, 0.6007], ["Ga", 0.5016, 0.5033, 0.5977], ["Ga", 0.669, 0.8333, 0.5991], ["Ga", 0.5086, 0.0043, 0.5977], ["Ga", 0.6718, 0.3358, 0.5972], ["Ga", 0.8378, 0.6712, 0.5982], ["Ga", 0.8369, 0.1657, 0.5999], ["N", 0.17, 0.6706, 0.5858], ["N", 0.3388, 0.0027, 0.5855], ["N", 0.1721, 0.1695, 0.5871], ["N", 0.3326, 0.4997, 0.5854], ["N", 0.5041, 0.8355, 0.585], ["N", 0.5018, 0.3346, 0.5861], ["N", 0.6699, 0.6684, 0.585], ["N", 0.8346, 0.0005, 0.5857], ["N", 0.6747, 0.1707, 0.5845], ["N", 0.8394, 0.5037, 0.5855], ["N", 0.0025, 0.836, 0.5839], ["N", 0.0015, 0.3335, 0.5865], ["Ga", 0.1668, 0.667, 0.544], ["Ga", 0.334, 0.0008, 0.5439], ["Ga", 0.1678, 0.1677, 0.5448], ["Ga", 0.3323, 0.4991, 0.544], ["Ga", 0.5006, 0.8335, 0.5436], ["Ga", 0.4996, 0.333, 0.544], ["Ga", 0.6673, 0.6671, 0.5436], ["Ga", 0.8333, 0.0002, 0.544], ["Ga", 0.6683, 0.1671, 0.5434], ["Ga", 0.8348, 0.5008, 0.5439], ["Ga", 0.0002, 0.8337, 0.5431], ["Ga", 0.0004, 0.3332, 0.5447], ["N", 0.0, 0.5, 0.5302], ["N", 0.1667, 0.8333, 0.5302], ["N", 0.0, 0.0, 0.5302], ["N", 0.1667, 0.3333, 0.5302], ["N", 0.3333, 0.6667, 0.5302], ["N", 0.3333, 0.1667, 0.5302], ["N", 0.5, 0.5, 0.5302], ["N", 0.6667, 0.8333, 0.5302], ["N", 0.5, 0.0, 0.5302], ["N", 0.6667, 0.3333, 0.5302], ["N", 0.8333, 0.6667, 0.5302], ["N", 0.8333, 0.1667, 0.5302], ["Ga", 0.0, 0.5, 0.4884], ["Ga", 0.1667, 0.8333, 0.4884], ["Ga", 0.0, 0.0, 0.4884], ["Ga", 0.1667, 0.3333, 0.4884], ["Ga", 0.3333, 0.6667, 0.4884], ["Ga", 0.3333, 0.1667, 0.4884], ["Ga", 0.5, 0.5, 0.4884], ["Ga", 0.6667, 0.8333, 0.4884], ["Ga", 0.5, 0.0, 0.4884], ["Ga", 0.6667, 0.3333, 0.4884], ["Ga", 0.8333, 0.6667, 0.4884], ["Ga", 0.8333, 0.1667, 0.4884], ["N", 0.1667, 0.6667, 0.4747], ["N", 0.3333, 1.0, 0.4747], ["N", 0.1667, 0.1667, 0.4747], ["N", 0.3333, 0.5, 0.4747], ["N", 0.5, 0.8333, 0.4747], ["N", 0.5, 0.3333, 0.4747], ["N", 0.6667, 0.6667, 0.4747], ["N", 0.8333, 1.0, 0.4747], ["N", 0.6667, 0.1667, 0.4747], ["N", 0.8333, 0.5, 0.4747], ["N", 0.0, 0.8333, 0.4747], ["N", 1.0, 0.3333, 0.4747], ["Ga", 0.1667, 0.6667, 0.4329], ["Ga", 0.3333, 1.0, 0.4329], ["Ga", 0.1667, 0.1667, 0.4329], ["Ga", 0.3333, 0.5, 0.4329], ["Ga", 0.5, 0.8333, 0.4329], ["Ga", 0.5, 0.3333, 0.4329], ["Ga", 0.6667, 0.6667, 0.4329], ["Ga", 0.8333, 1.0, 0.4329], ["Ga", 0.6667, 0.1667, 0.4329], ["Ga", 0.8333, 0.5, 0.4329], ["Ga", 0.0, 0.8333, 0.4329], ["Ga", 1.0, 0.3333, 0.4329], ["N", 0.0, 0.5, 0.4193], ["N", 0.1667, 0.8333, 0.4193], ["N", 0.0, 0.0, 0.4193], ["N", 0.1667, 0.3333, 0.4193], ["N", 0.3333, 0.6667, 0.4193], ["N", 0.3333, 0.1667, 0.4193], ["N", 0.5, 0.5, 0.4193], ["N", 0.6667, 0.8333, 0.4193], ["N", 0.5, 0.0, 0.4193], ["N", 0.6667, 0.3333, 0.4193], ["N", 0.8333, 0.6667, 0.4193], ["N", 0.8333, 0.1667, 0.4193], ["Ga", 0.0, 0.5, 0.3775], ["Ga", 0.1667, 0.8333, 0.3775], ["Ga", 0.0, 0.0, 0.3775], ["Ga", 0.1667, 0.3333, 0.3775], ["Ga", 0.3333, 0.6667, 0.3775], ["Ga", 0.3333, 0.1667, 0.3775], ["Ga", 0.5, 0.5, 0.3775], ["Ga", 0.6667, 0.8333, 0.3775], ["Ga", 0.5, 0.0, 0.3775], ["Ga", 0.6667, 0.3333, 0.3775], ["Ga", 0.8333, 0.6667, 0.3775], ["Ga", 0.8333, 0.1667, 0.3775], ["N", 0.1667, 0.6667, 0.3638], ["N", 0.3333, 1.0, 0.3638], ["N", 0.1667, 0.1667, 0.3638], ["N", 0.3333, 0.5, 0.3638], ["N", 0.5, 0.8333, 0.3638], ["N", 0.5, 0.3333, 0.3638], ["N", 0.6667, 0.6667, 0.3638], ["N", 0.8333, 1.0, 0.3638], ["N", 0.6667, 0.1667, 0.3638], ["N", 0.8333, 0.5, 0.3638], ["N", 0.0, 0.8333, 0.3638], ["N", 1.0, 0.3333, 0.3638], ["H", 0.3333, 1.0, 0.342], ["H", 0.1667, 0.1667, 0.342], ["H", 0.3333, 0.5, 0.342], ["H", 0.5, 0.8333, 0.342], ["H", 0.6667, 0.6667, 0.342], ["H", 0.6667, 0.1667, 0.342], ["H", 0.8333, 0.5, 0.342], ["H", 0.0, 0.8333, 0.342], ["H", 1.0, 0.3333, 0.342], ["Ga", 0.0057, 0.4998, 0.0022], ["Ga", 0.1686, 0.8315, 0.9978], ["Ga", 0.0005, 0.9979, 1.0], ["Ga", 0.1628, 0.3268, 0.9979], ["Ga", 0.3371, 0.6655, 0.9992], ["Ga", 0.3331, 0.1658, 0.0004], ["Ga", 0.4999, 0.4993, 0.9986], ["Ga", 0.6695, 0.8325, 0.9993], ["Ga", 0.5012, 0.9975, 0.9981], ["Ga", 0.6698, 0.3377, 0.0015], ["Ga", 0.8357, 0.6695, 0.0035], ["Ga", 0.8277, 0.1669, 0.9992], ["N", 0.172, 0.6663, 0.0136], ["N", 0.3352, 0.9987, 0.0127], ["N", 0.1644, 0.1646, 0.0136], ["N", 0.33, 0.4943, 0.0122], ["N", 0.5031, 0.832, 0.0133], ["N", 0.5012, 0.3352, 0.0137], ["N", 0.6652, 0.6648, 0.0143], ["N", 0.8328, 0.0016, 0.0125], ["N", 0.6639, 0.1672, 0.0136], ["N", 0.8391, 0.5025, 0.0149], ["N", 0.0051, 0.8351, 0.0145], ["N", 0.9985, 0.329, 0.0136], ["Ga", 0.1681, 0.6675, 0.0553], ["Ga", 0.3337, 0.9996, 0.0546], ["Ga", 0.1663, 0.1667, 0.0552], ["Ga", 0.3326, 0.4989, 0.0545], ["Ga", 0.5005, 0.8333, 0.0549], ["Ga", 0.4999, 0.334, 0.0553], ["Ga", 0.6655, 0.6662, 0.0556], ["Ga", 0.8331, 0.0002, 0.0548], ["Ga", 0.6659, 0.1661, 0.0552], ["Ga", 0.8341, 0.5001, 0.0563], ["Ga", 0.002, 0.8344, 0.0557], ["Ga", 0.0, 0.3321, 0.0553], ["N", 0.0, 0.5, 0.0692], ["N", 0.1667, 0.8333, 0.0692], ["N", 0.0, 0.0, 0.0692], ["N", 0.1667, 0.3333, 0.0692], ["N", 0.3333, 0.6667, 0.0692], ["N", 0.3333, 0.1667, 0.0692], ["N", 0.5, 0.5, 0.0692], ["N", 0.6667, 0.8333, 0.0692], ["N", 0.5, 0.0, 0.0692], ["N", 0.6667, 0.3333, 0.0692], ["N", 0.8333, 0.6667, 0.0692], ["N", 0.8333, 0.1667, 0.0692], ["Ga", 0.0, 0.5, 0.111], ["Ga", 0.1667, 0.8333, 0.111], ["Ga", 0.0, 0.0, 0.111], ["Ga", 0.1667, 0.3333, 0.111], ["Ga", 0.3333, 0.6667, 0.111], ["Ga", 0.3333, 0.1667, 0.111], ["Ga", 0.5, 0.5, 0.111], ["Ga", 0.6667, 0.8333, 0.111], ["Ga", 0.5, 0.0, 0.111], ["Ga", 0.6667, 0.3333, 0.111], ["Ga", 0.8333, 0.6667, 0.111], ["Ga", 0.8333, 0.1667, 0.111], ["N", 0.1667, 0.6667, 0.1246], ["N", 0.3333, 1.0, 0.1246], ["N", 0.1667, 0.1667, 0.1246], ["N", 0.3333, 0.5, 0.1246], ["N", 0.5, 0.8333, 0.1246], ["N", 0.5, 0.3333, 0.1246], ["N", 0.6667, 0.6667, 0.1246], ["N", 0.8333, 1.0, 0.1246], ["N", 0.6667, 0.1667, 0.1246], ["N", 0.8333, 0.5, 0.1246], ["N", 0.0, 0.8333, 0.1246], ["N", 1.0, 0.3333, 0.1246], ["Ga", 0.1667, 0.6667, 0.1664], ["Ga", 0.3333, 1.0, 0.1664], ["Ga", 0.1667, 0.1667, 0.1664], ["Ga", 0.3333, 0.5, 0.1664], ["Ga", 0.5, 0.8333, 0.1664], ["Ga", 0.5, 0.3333, 0.1664], ["Ga", 0.6667, 0.6667, 0.1664], ["Ga", 0.8333, 1.0, 0.1664], ["Ga", 0.6667, 0.1667, 0.1664], ["Ga", 0.8333, 0.5, 0.1664], ["Ga", 0.0, 0.8333, 0.1664], ["Ga", 1.0, 0.3333, 0.1664], ["N", 0.0, 0.5, 0.1801], ["N", 0.1667, 0.8333, 0.1801], ["N", 0.0, 0.0, 0.1801], ["N", 0.1667, 0.3333, 0.1801], ["N", 0.3333, 0.6667, 0.1801], ["N", 0.3333, 0.1667, 0.1801], ["N", 0.5, 0.5, 0.1801], ["N", 0.6667, 0.8333, 0.1801], ["N", 0.5, 0.0, 0.1801], ["N", 0.6667, 0.3333, 0.1801], ["N", 0.8333, 0.6667, 0.1801], ["N", 0.8333, 0.1667, 0.1801], ["Ga", 0.0, 0.5, 0.2219], ["Ga", 0.1667, 0.8333, 0.2219], ["Ga", 0.0, 0.0, 0.2219], ["Ga", 0.1667, 0.3333, 0.2219], ["Ga", 0.3333, 0.6667, 0.2219], ["Ga", 0.3333, 0.1667, 0.2219], ["Ga", 0.5, 0.5, 0.2219], ["Ga", 0.6667, 0.8333, 0.2219], ["Ga", 0.5, 0.0, 0.2219], ["Ga", 0.6667, 0.3333, 0.2219], ["Ga", 0.8333, 0.6667, 0.2219], ["Ga", 0.8333, 0.1667, 0.2219], ["N", 0.1667, 0.6667, 0.2356], ["N", 0.3333, 1.0, 0.2356], ["N", 0.1667, 0.1667, 0.2356], ["N", 0.3333, 0.5, 0.2356], ["N", 0.5, 0.8333, 0.2356], ["N", 0.5, 0.3333, 0.2356], ["N", 0.6667, 0.6667, 0.2356], ["N", 0.8333, 1.0, 0.2356], ["N", 0.6667, 0.1667, 0.2356], ["N", 0.8333, 0.5, 0.2356], ["N", 0.0, 0.8333, 0.2356], ["N", 1.0, 0.3333, 0.2356], ["H", 0.3333, 1.0, 0.2574], ["H", 0.1667, 0.1667, 0.2574], ["H", 0.3333, 0.5, 0.2574], ["H", 0.5, 0.8333, 0.2574], ["H", 0.6667, 0.6667, 0.2574], ["H", 0.6667, 0.1667, 0.2574], ["H", 0.8333, 0.5, 0.2574], ["H", 0.0, 0.8333, 0.2574], ["H", 1.0, 0.3333, 0.2574], ["In", 0.2966, 0.787, 0.9344], ["O", 0.1219, 0.1205, 0.8115], ["O", 0.7296, 0.6718, 0.8478], ["O", 0.5525, 0.1603, 0.8603], ["In", 0.0513, 0.6351, 0.7204], ["Al", 0.5739, 0.9042, 0.8979], ["Al", 0.9073, 0.1806, 0.8875], ["O", 0.502, 0.5195, 0.6372], ["O", 0.5237, 0.7367, 0.9101], ["In", 0.494, 0.3552, 0.6611], ["O", 0.392, 0.2495, 0.7903], ["O", 0.3532, 0.4908, 0.7344], ["O", 0.5387, 0.041, 0.6361], ["O", 0.5629, 0.155, 0.6826], ["O", 0.1687, 0.6275, 0.8987], ["In", 0.5971, 0.7539, 0.8398], ["O", 0.3808, 0.3328, 0.8499], ["Al", 0.6355, 0.0753, 0.8461], ["In", 0.5089, 0.9595, 0.7092], ["Al", 0.4158, 0.3988, 0.8848], ["O", 0.882, 0.5466, 0.9158], ["O", 0.6744, 0.7247, 0.7399], ["O", 0.9118, 0.0022, 0.7413], ["O", 0.9723, 0.937, 0.8545], ["O", 0.8969, 0.5063, 0.8632], ["O", 0.5062, 0.6953, 0.7975], ["O", 0.1641, 0.8096, 0.9597], ["O", 0.8496, 0.6746, 0.9636], ["O", 0.3202, 0.9474, 0.78], ["Al", 0.8486, 0.8189, 0.946], ["O", 0.963, 0.3408, 0.908], ["O", 0.1621, 0.3313, 0.6409], ["O", 0.9792, 0.967, 0.6366], ["O", 0.0887, 0.271, 0.7068], ["In", 0.7789, 0.5993, 0.8844], ["O", 0.0269, 0.5175, 0.6398], ["O", 0.6577, 0.923, 0.7626], ["O", 0.387, 0.686, 0.8458], ["O", 0.2494, 0.1243, 0.7241], ["O", 0.5837, 0.0162, 0.8105], ["Al", 0.8538, 0.7707, 0.8206], ["O", 0.55, 0.1897, 0.9211], ["O", 0.9177, 0.23, 0.7949], ["O", 0.5809, 0.4836, 0.9002], ["O", 0.4802, 0.659, 0.6891], ["In", 0.5576, 0.5255, 0.72], ["O", 0.6715, 0.4685, 0.6875], ["O", 0.5248, 0.9881, 0.9597], ["O", 0.1566, 0.9846, 0.9054], ["O", 0.717, 0.0697, 0.9083], ["In", 0.0477, 0.3586, 0.6711], ["O", 0.1128, 0.2975, 0.9587], ["O", 0.0324, 0.8322, 0.8139], ["O", 0.585, 0.3777, 0.7454], ["Al", 0.979, 0.3273, 0.9461], ["O", 0.3531, 0.6789, 0.6375], ["O", 0.7562, 0.6677, 0.7897], ["O", 0.3296, 0.1967, 0.9626], ["O", 0.6832, 0.336, 0.6368], ["O", 0.3391, 0.2558, 0.9078], ["Al", 0.2444, 0.2685, 0.7922], ["O", 0.6509, 0.814, 0.6388], ["In", 0.9266, 0.0961, 0.8259], ["In", 0.7599, 0.4901, 0.7753], ["O", 0.3689, 0.675, 0.9597], ["In", 0.4672, 0.2197, 0.8284], ["Al", 0.411, 0.045, 0.6583], ["Al", 0.9934, 0.9494, 0.8919], ["O", 0.6935, 0.3852, 0.9629], ["Al", 0.9994, 0.8311, 0.6559], ["O", 0.5482, 0.1057, 0.7417], ["O", 0.1418, 0.4965, 0.8427], ["O", 0.9877, 0.9745, 0.9607], ["Al", 0.3503, 0.6233, 0.7151], ["In", 0.124, 0.757, 0.7865], ["O", 0.2654, 0.4127, 0.8116], ["In", 0.3851, 0.1304, 0.7557], ["In", 0.0519, 0.9512, 0.7245], ["O", 0.8399, 0.3287, 0.6797], ["O", 0.938, 0.8885, 0.6866], ["O", 0.9745, 0.0866, 0.9071], ["In", 0.157, 0.1407, 0.9352], ["O", 0.18, 0.2606, 0.7584], ["O", 0.0823, 0.8013, 0.7443], ["O", 0.8193, 0.1886, 0.8521], ["Al", 0.3003, 0.5873, 0.814], ["Al", 0.2545, 0.3036, 0.7218], ["O", 0.8587, 0.5063, 0.7346], ["O", 0.9549, 0.552, 0.7947], ["In", 0.3723, 0.0747, 0.891], ["Al", 0.9867, 0.5059, 0.8945], ["Al", 0.8568, 0.527, 0.9518], ["O", 0.3904, 0.3565, 0.696], ["O", 0.8601, 0.6816, 0.6372], ["Al", 0.5185, 0.6745, 0.9443], ["O", 0.8573, 0.7958, 0.9087], ["Al", 0.6492, 0.1233, 0.9376], ["Al", 0.6981, 0.1965, 0.6552], ["O", 0.3403, 0.8996, 0.6808], ["O", 0.1814, 0.5754, 0.6974], ["In", 0.446, 0.8526, 0.7783], ["O", 0.8136, 0.2339, 0.7407], ["O", 0.8129, 0.197, 0.9595], ["O", 0.6866, 0.8031, 0.9596], ["O", 0.4131, 0.9067, 0.9005], ["Al", 0.7363, 0.9029, 0.7309], ["O", 0.1648, 0.8594, 0.6373], ["O", 0.368, 0.1621, 0.6407], ["O", 0.0216, 0.7014, 0.6802], ["In", 0.9834, 0.2183, 0.7487], ["Al", 0.671, 0.7657, 0.7787], ["In", 0.8222, 0.9673, 0.6629], ["O", 0.6993, 0.9619, 0.6988], ["Al", 0.4958, 0.6658, 0.6526], ["In", 0.5108, 0.3401, 0.9383], ["O", 0.3937, 0.7795, 0.7333], ["Al", 0.218, 0.3549, 0.8487], ["O", 0.7855, 0.8859, 0.8107], ["O", 0.2991, 0.4631, 0.8806], ["In", 0.7057, 0.153, 0.7787], ["In", 0.2031, 0.7084, 0.6598], ["In", 0.9189, 0.4047, 0.8266], ["O", 0.2547, 0.6727, 0.789], ["In", 0.7017, 0.3137, 0.7175], ["Al", 0.2609, 0.5954, 0.8723], ["O", 0.2866, 0.0398, 0.8473], ["O", 0.9864, 0.4815, 0.9619], ["O", 0.5033, 0.516, 0.9585], ["O", 0.6906, 0.3126, 0.8038], ["O", 0.8206, 0.1456, 0.6407], ["O", 0.0546, 0.2236, 0.8599], ["Al", 0.1264, 0.9907, 0.8332], ["O", 0.628, 0.9254, 0.862], ["In", 0.846, 0.5159, 0.6616]]}, "structure_after_r2scan": {"lattice_angstrom": [[9.567, 5.524, 0.0], [-9.567, 5.524, 0.0], [0.0, 0.0, 46.811]], "sites_fractional": [["Ga", 0.0043, 0.5018, 0.6001], ["Ga", 0.1657, 0.8384, 0.598], ["Ga", 0.0007, 0.0001, 0.599], ["Ga", 0.1664, 0.3348, 0.6028], ["Ga", 0.3351, 0.6687, 0.5982], ["Ga", 0.3355, 0.1654, 0.6009], ["Ga", 0.5, 0.5032, 0.598], ["Ga", 0.6675, 0.8328, 0.5996], ["Ga", 0.5071, 0.0039, 0.598], ["Ga", 0.6701, 0.3352, 0.5975], ["Ga", 0.8363, 0.6708, 0.5984], ["Ga", 0.8352, 0.165, 0.6003], ["N", 0.1685, 0.6705, 0.586], ["N", 0.3374, 0.0023, 0.5857], ["N", 0.1704, 0.1688, 0.5874], ["N", 0.3312, 0.4997, 0.5856], ["N", 0.503, 0.8354, 0.5853], ["N", 0.5003, 0.3344, 0.5864], ["N", 0.6683, 0.668, 0.5852], ["N", 0.833, 1.0, 0.586], ["N", 0.6732, 0.1702, 0.5848], ["N", 0.8378, 0.5032, 0.5858], ["N", 0.0009, 0.8357, 0.584], ["N", 0.0, 0.3329, 0.5867], ["Ga", 0.1667, 0.6671, 0.544], ["Ga", 0.3339, 0.0007, 0.5439], ["Ga", 0.1675, 0.1676, 0.545], ["Ga", 0.332, 0.4991, 0.5441], ["Ga", 0.5006, 0.8336, 0.5437], ["Ga", 0.4994, 0.3331, 0.5441], ["Ga", 0.6672, 0.6672, 0.5437], ["Ga", 0.8331, 0.0001, 0.5441], ["Ga", 0.6683, 0.1671, 0.5435], ["Ga", 0.8347, 0.5009, 0.544], ["Ga", 1.0, 0.8338, 0.5432], ["Ga", 0.0001, 0.333, 0.5447], ["N", 0.0, 0.5, 0.5302], ["N", 0.1667, 0.8333, 0.5302], ["N", 0.0, 0.0, 0.5302], ["N", 0.1667, 0.3333, 0.5302], ["N", 0.3333, 0.6667, 0.5302], ["N", 0.3333, 0.1667, 0.5302], ["N", 0.5, 0.5, 0.5302], ["N", 0.6667, 0.8333, 0.5302], ["N", 0.5, 0.0, 0.5302], ["N", 0.6667, 0.3333, 0.5302], ["N", 0.8333, 0.6667, 0.5302], ["N", 0.8333, 0.1667, 0.5302], ["Ga", 0.0, 0.5, 0.4884], ["Ga", 0.1667, 0.8333, 0.4884], ["Ga", 0.0, 0.0, 0.4884], ["Ga", 0.1667, 0.3333, 0.4884], ["Ga", 0.3333, 0.6667, 0.4884], ["Ga", 0.3333, 0.1667, 0.4884], ["Ga", 0.5, 0.5, 0.4884], ["Ga", 0.6667, 0.8333, 0.4884], ["Ga", 0.5, 0.0, 0.4884], ["Ga", 0.6667, 0.3333, 0.4884], ["Ga", 0.8333, 0.6667, 0.4884], ["Ga", 0.8333, 0.1667, 0.4884], ["N", 0.1667, 0.6667, 0.4747], ["N", 0.3333, 1.0, 0.4747], ["N", 0.1667, 0.1667, 0.4747], ["N", 0.3333, 0.5, 0.4747], ["N", 0.5, 0.8333, 0.4747], ["N", 0.5, 0.3333, 0.4747], ["N", 0.6667, 0.6667, 0.4747], ["N", 0.8333, 1.0, 0.4747], ["N", 0.6667, 0.1667, 0.4747], ["N", 0.8333, 0.5, 0.4747], ["N", 0.0, 0.8333, 0.4747], ["N", 1.0, 0.3333, 0.4747], ["Ga", 0.1667, 0.6667, 0.4329], ["Ga", 0.3333, 1.0, 0.4329], ["Ga", 0.1667, 0.1667, 0.4329], ["Ga", 0.3333, 0.5, 0.4329], ["Ga", 0.5, 0.8333, 0.4329], ["Ga", 0.5, 0.3333, 0.4329], ["Ga", 0.6667, 0.6667, 0.4329], ["Ga", 0.8333, 1.0, 0.4329], ["Ga", 0.6667, 0.1667, 0.4329], ["Ga", 0.8333, 0.5, 0.4329], ["Ga", 0.0, 0.8333, 0.4329], ["Ga", 1.0, 0.3333, 0.4329], ["N", 0.0, 0.5, 0.4193], ["N", 0.1667, 0.8333, 0.4193], ["N", 0.0, 0.0, 0.4193], ["N", 0.1667, 0.3333, 0.4193], ["N", 0.3333, 0.6667, 0.4193], ["N", 0.3333, 0.1667, 0.4193], ["N", 0.5, 0.5, 0.4193], ["N", 0.6667, 0.8333, 0.4193], ["N", 0.5, 0.0, 0.4193], ["N", 0.6667, 0.3333, 0.4193], ["N", 0.8333, 0.6667, 0.4193], ["N", 0.8333, 0.1667, 0.4193], ["Ga", 0.0, 0.5, 0.3775], ["Ga", 0.1667, 0.8333, 0.3775], ["Ga", 0.0, 0.0, 0.3775], ["Ga", 0.1667, 0.3333, 0.3775], ["Ga", 0.3333, 0.6667, 0.3775], ["Ga", 0.3333, 0.1667, 0.3775], ["Ga", 0.5, 0.5, 0.3775], ["Ga", 0.6667, 0.8333, 0.3775], ["Ga", 0.5, 0.0, 0.3775], ["Ga", 0.6667, 0.3333, 0.3775], ["Ga", 0.8333, 0.6667, 0.3775], ["Ga", 0.8333, 0.1667, 0.3775], ["N", 0.1667, 0.6667, 0.3638], ["N", 0.3333, 1.0, 0.3638], ["N", 0.1667, 0.1667, 0.3638], ["N", 0.3333, 0.5, 0.3638], ["N", 0.5, 0.8333, 0.3638], ["N", 0.5, 0.3333, 0.3638], ["N", 0.6667, 0.6667, 0.3638], ["N", 0.8333, 1.0, 0.3638], ["N", 0.6667, 0.1667, 0.3638], ["N", 0.8333, 0.5, 0.3638], ["N", 0.0, 0.8333, 0.3638], ["N", 1.0, 0.3333, 0.3638], ["H", 0.3333, 1.0, 0.342], ["H", 0.1667, 0.1667, 0.342], ["H", 0.3333, 0.5, 0.342], ["H", 0.5, 0.8333, 0.342], ["H", 0.6667, 0.6667, 0.342], ["H", 0.6667, 0.1667, 0.342], ["H", 0.8333, 0.5, 0.342], ["H", 0.0, 0.8333, 0.342], ["H", 1.0, 0.3333, 0.342], ["Ga", 0.0027, 0.4989, 0.0022], ["Ga", 0.1654, 0.8311, 0.9988], ["Ga", 0.9966, 0.996, 0.0004], ["Ga", 0.1592, 0.3257, 0.9979], ["Ga", 0.3338, 0.6647, 0.9994], ["Ga", 0.3294, 0.1646, 0.0005], ["Ga", 0.497, 0.4988, 0.9987], ["Ga", 0.6657, 0.8309, 0.9995], ["Ga", 0.4986, 0.9968, 0.9985], ["Ga", 0.667, 0.3368, 0.0014], ["Ga", 0.8332, 0.6675, 0.0033], ["Ga", 0.8245, 0.1658, 0.9991], ["N", 0.1691, 0.6651, 0.0137], ["N", 0.3329, 0.9985, 0.013], ["N", 0.161, 0.1635, 0.0137], ["N", 0.3271, 0.4935, 0.0123], ["N", 0.5003, 0.8309, 0.0134], ["N", 0.4984, 0.3344, 0.0135], ["N", 0.6633, 0.664, 0.0142], ["N", 0.8292, 0.0005, 0.0126], ["N", 0.6618, 0.1669, 0.0137], ["N", 0.8364, 0.5013, 0.0149], ["N", 0.0012, 0.8334, 0.0148], ["N", 0.9956, 0.3282, 0.0136], ["Ga", 0.1677, 0.6672, 0.0553], ["Ga", 0.3336, 0.9997, 0.0547], ["Ga", 0.1658, 0.1667, 0.0552], ["Ga", 0.3321, 0.4988, 0.0545], ["Ga", 0.5002, 0.8333, 0.055], ["Ga", 0.4997, 0.3339, 0.0552], ["Ga", 0.6654, 0.6662, 0.0556], ["Ga", 0.8326, 0.0002, 0.0549], ["Ga", 0.6657, 0.1662, 0.0552], ["Ga", 0.8339, 0.5001, 0.0562], ["Ga", 0.0013, 0.834, 0.0558], ["Ga", 0.9997, 0.332, 0.0552], ["N", 0.0, 0.5, 0.0692], ["N", 0.1667, 0.8333, 0.0692], ["N", 0.0, 0.0, 0.0692], ["N", 0.1667, 0.3333, 0.0692], ["N", 0.3333, 0.6667, 0.0692], ["N", 0.3333, 0.1667, 0.0692], ["N", 0.5, 0.5, 0.0692], ["N", 0.6667, 0.8333, 0.0692], ["N", 0.5, 0.0, 0.0692], ["N", 0.6667, 0.3333, 0.0692], ["N", 0.8333, 0.6667, 0.0692], ["N", 0.8333, 0.1667, 0.0692], ["Ga", 0.0, 0.5, 0.111], ["Ga", 0.1667, 0.8333, 0.111], ["Ga", 0.0, 0.0, 0.111], ["Ga", 0.1667, 0.3333, 0.111], ["Ga", 0.3333, 0.6667, 0.111], ["Ga", 0.3333, 0.1667, 0.111], ["Ga", 0.5, 0.5, 0.111], ["Ga", 0.6667, 0.8333, 0.111], ["Ga", 0.5, 0.0, 0.111], ["Ga", 0.6667, 0.3333, 0.111], ["Ga", 0.8333, 0.6667, 0.111], ["Ga", 0.8333, 0.1667, 0.111], ["N", 0.1667, 0.6667, 0.1246], ["N", 0.3333, 1.0, 0.1246], ["N", 0.1667, 0.1667, 0.1246], ["N", 0.3333, 0.5, 0.1246], ["N", 0.5, 0.8333, 0.1246], ["N", 0.5, 0.3333, 0.1246], ["N", 0.6667, 0.6667, 0.1246], ["N", 0.8333, 1.0, 0.1246], ["N", 0.6667, 0.1667, 0.1246], ["N", 0.8333, 0.5, 0.1246], ["N", 0.0, 0.8333, 0.1246], ["N", 1.0, 0.3333, 0.1246], ["Ga", 0.1667, 0.6667, 0.1664], ["Ga", 0.3333, 1.0, 0.1664], ["Ga", 0.1667, 0.1667, 0.1664], ["Ga", 0.3333, 0.5, 0.1664], ["Ga", 0.5, 0.8333, 0.1664], ["Ga", 0.5, 0.3333, 0.1664], ["Ga", 0.6667, 0.6667, 0.1664], ["Ga", 0.8333, 1.0, 0.1664], ["Ga", 0.6667, 0.1667, 0.1664], ["Ga", 0.8333, 0.5, 0.1664], ["Ga", 0.0, 0.8333, 0.1664], ["Ga", 1.0, 0.3333, 0.1664], ["N", 0.0, 0.5, 0.1801], ["N", 0.1667, 0.8333, 0.1801], ["N", 0.0, 0.0, 0.1801], ["N", 0.1667, 0.3333, 0.1801], ["N", 0.3333, 0.6667, 0.1801], ["N", 0.3333, 0.1667, 0.1801], ["N", 0.5, 0.5, 0.1801], ["N", 0.6667, 0.8333, 0.1801], ["N", 0.5, 0.0, 0.1801], ["N", 0.6667, 0.3333, 0.1801], ["N", 0.8333, 0.6667, 0.1801], ["N", 0.8333, 0.1667, 0.1801], ["Ga", 0.0, 0.5, 0.2219], ["Ga", 0.1667, 0.8333, 0.2219], ["Ga", 0.0, 0.0, 0.2219], ["Ga", 0.1667, 0.3333, 0.2219], ["Ga", 0.3333, 0.6667, 0.2219], ["Ga", 0.3333, 0.1667, 0.2219], ["Ga", 0.5, 0.5, 0.2219], ["Ga", 0.6667, 0.8333, 0.2219], ["Ga", 0.5, 0.0, 0.2219], ["Ga", 0.6667, 0.3333, 0.2219], ["Ga", 0.8333, 0.6667, 0.2219], ["Ga", 0.8333, 0.1667, 0.2219], ["N", 0.1667, 0.6667, 0.2356], ["N", 0.3333, 1.0, 0.2356], ["N", 0.1667, 0.1667, 0.2356], ["N", 0.3333, 0.5, 0.2356], ["N", 0.5, 0.8333, 0.2356], ["N", 0.5, 0.3333, 0.2356], ["N", 0.6667, 0.6667, 0.2356], ["N", 0.8333, 1.0, 0.2356], ["N", 0.6667, 0.1667, 0.2356], ["N", 0.8333, 0.5, 0.2356], ["N", 0.0, 0.8333, 0.2356], ["N", 1.0, 0.3333, 0.2356], ["H", 0.3333, 1.0, 0.2574], ["H", 0.1667, 0.1667, 0.2574], ["H", 0.3333, 0.5, 0.2574], ["H", 0.5, 0.8333, 0.2574], ["H", 0.6667, 0.6667, 0.2574], ["H", 0.6667, 0.1667, 0.2574], ["H", 0.8333, 0.5, 0.2574], ["H", 0.0, 0.8333, 0.2574], ["H", 1.0, 0.3333, 0.2574], ["In", 0.2757, 0.7762, 0.9348], ["O", 0.0985, 0.1083, 0.8113], ["O", 0.7103, 0.6621, 0.8498], ["O", 0.5326, 0.1568, 0.8597], ["In", 0.0481, 0.6346, 0.7209], ["Al", 0.5562, 0.9001, 0.8983], ["Al", 0.8877, 0.168, 0.8886], ["O", 0.4974, 0.5192, 0.6376], ["O", 0.511, 0.7323, 0.9096], ["In", 0.4835, 0.3543, 0.662], ["O", 0.3737, 0.2588, 0.7921], ["O", 0.3435, 0.4868, 0.735], ["O", 0.5353, 0.041, 0.6366], ["O", 0.5595, 0.1514, 0.6838], ["O", 0.1567, 0.6281, 0.9012], ["In", 0.5777, 0.7405, 0.843], ["O", 0.3566, 0.3369, 0.8502], ["Al", 0.6138, 0.0696, 0.8457], ["In", 0.502, 0.9559, 0.7095], ["Al", 0.3957, 0.3922, 0.8858], ["O", 0.8755, 0.5345, 0.9147], ["O", 0.6655, 0.7114, 0.7414], ["O", 0.8975, 0.9925, 0.7424], ["O", 0.9505, 0.9215, 0.8552], ["O", 0.8716, 0.5036, 0.8623], ["O", 0.4976, 0.667, 0.7999], ["O", 0.1544, 0.8093, 0.9609], ["O", 0.8427, 0.6689, 0.9633], ["O", 0.2965, 0.9527, 0.7838], ["Al", 0.8394, 0.8132, 0.9465], ["O", 0.949, 0.3313, 0.9079], ["O", 0.1591, 0.3313, 0.6412], ["O", 0.9736, 0.9652, 0.6371], ["O", 0.0757, 0.2653, 0.7073], ["In", 0.7637, 0.5884, 0.8861], ["O", 0.0223, 0.5161, 0.64], ["O", 0.6385, 0.9024, 0.7639], ["O", 0.3594, 0.6589, 0.8459], ["O", 0.2352, 0.123, 0.7271], ["O", 0.5668, 0.013, 0.8099], ["Al", 0.8396, 0.7654, 0.8238], ["O", 0.5415, 0.1869, 0.9211], ["O", 0.9, 0.2197, 0.7939], ["O", 0.5624, 0.4778, 0.9008], ["O", 0.4722, 0.6523, 0.6895], ["In", 0.5462, 0.5162, 0.7212], ["O", 0.6637, 0.4655, 0.6881], ["O", 0.5204, 0.9889, 0.9602], ["O", 0.1399, 0.9743, 0.9065], ["O", 0.7034, 0.0633, 0.9081], ["In", 0.0419, 0.3564, 0.6712], ["O", 0.1055, 0.2942, 0.9587], ["O", 0.0167, 0.8207, 0.8161], ["O", 0.5753, 0.3637, 0.7461], ["Al", 0.9723, 0.3251, 0.9457], ["O", 0.3497, 0.6792, 0.6379], ["O", 0.7514, 0.6634, 0.7916], ["O", 0.321, 0.1929, 0.9626], ["O", 0.6795, 0.334, 0.6372], ["O", 0.3249, 0.2454, 0.9078], ["Al", 0.2176, 0.2661, 0.7944], ["O", 0.6471, 0.8132, 0.6394], ["In", 0.9032, 0.0861, 0.8258], ["In", 0.7588, 0.4919, 0.7759], ["O", 0.3612, 0.6737, 0.9598], ["In", 0.4359, 0.2166, 0.8306], ["Al", 0.4074, 0.0441, 0.6587], ["Al", 0.9774, 0.9396, 0.8927], ["O", 0.6883, 0.3821, 0.9626], ["Al", 0.9947, 0.8299, 0.6563], ["O", 0.5163, 0.0713, 0.7464], ["O", 0.0873, 0.4673, 0.8561], ["O", 0.9779, 0.9688, 0.9614], ["Al", 0.3409, 0.6179, 0.7151], ["In", 0.1131, 0.7526, 0.7885], ["O", 0.2207, 0.4062, 0.8141], ["In", 0.3757, 0.1366, 0.7584], ["In", 0.0416, 0.9455, 0.726], ["O", 0.835, 0.3283, 0.6799], ["O", 0.9347, 0.8872, 0.6872], ["O", 0.9574, 0.0755, 0.9081], ["In", 0.1442, 0.1337, 0.9357], ["O", 0.1628, 0.2649, 0.7598], ["O", 0.0734, 0.7961, 0.7455], ["O", 0.798, 0.1792, 0.8519], ["Al", 0.319, 0.5908, 0.81], ["Al", 0.2405, 0.2987, 0.7232], ["O", 0.8554, 0.5021, 0.7354], ["O", 0.9543, 0.5444, 0.7947], ["In", 0.3567, 0.0688, 0.8926], ["Al", 0.9793, 0.4942, 0.8904], ["Al", 0.8521, 0.5227, 0.9508], ["O", 0.38, 0.3476, 0.6976], ["O", 0.8553, 0.6807, 0.6374], ["Al", 0.5091, 0.6714, 0.9441], ["O", 0.8427, 0.786, 0.9095], ["Al", 0.642, 0.1225, 0.9379], ["Al", 0.6939, 0.1948, 0.6555], ["O", 0.3342, 0.898, 0.6809], ["O", 0.1726, 0.569, 0.6972], ["In", 0.4321, 0.8699, 0.776], ["O", 0.7869, 0.2139, 0.7392], ["O", 0.8071, 0.1944, 0.9594], ["O", 0.6773, 0.7986, 0.9597], ["O", 0.3971, 0.9024, 0.9017], ["Al", 0.7216, 0.8885, 0.7323], ["O", 0.1582, 0.8566, 0.6375], ["O", 0.3644, 0.1612, 0.6412], ["O", 0.0152, 0.6985, 0.6807], ["In", 0.9635, 0.2084, 0.7485], ["Al", 0.6589, 0.7546, 0.7807], ["In", 0.8177, 0.9651, 0.664], ["O", 0.6884, 0.9497, 0.6998], ["Al", 0.4916, 0.6656, 0.6531], ["In", 0.5018, 0.3364, 0.9385], ["O", 0.3769, 0.773, 0.7326], ["Al", 0.1837, 0.3547, 0.8524], ["O", 0.7648, 0.8744, 0.8127], ["O", 0.2768, 0.454, 0.8848], ["In", 0.6927, 0.155, 0.7792], ["In", 0.1969, 0.7061, 0.6599], ["In", 0.8951, 0.3963, 0.8278], ["O", 0.2591, 0.6818, 0.79], ["In", 0.6983, 0.3166, 0.7168], ["Al", 0.2467, 0.5906, 0.8754], ["O", 0.2644, 0.0381, 0.8495], ["O", 0.9817, 0.479, 0.9619], ["O", 0.4954, 0.5136, 0.9587], ["O", 0.6858, 0.3152, 0.8039], ["O", 0.8168, 0.1441, 0.6414], ["O", 0.0299, 0.2023, 0.8606], ["Al", 0.1062, 0.9831, 0.8339], ["O", 0.5974, 0.9158, 0.8617], ["In", 0.84, 0.5143, 0.6616]]}, "definitions": "The barrier for holes is the channel's valence edge less the insulator's, and that for electrons is the insulator's conduction edge less the channel's. By our own rule, the glass's valence edge passes over one filled level for every 20 anions, which in oxides usually puts it 0.2 to 0.7 eV under the highest, and with nitrogen can put it further. Its conduction edge passes over up to as many empty levels that are spread over fewer than ten atoms.", "run_times": ["r²SCAN and HSE06 on the channel's crystal (4 atoms): 11 s on 16 vCPUs (Intel Xeon).", "melt, quench and vibrations of the glass with PET-MAD, 6 runs (120 atoms): 2,174 to 2,295 s each on 4 vCPUs (AMD EPYC).", "r²SCAN relaxation of the glass in the DFT code, 6 runs (120 atoms): 170 to 419 s each on 16 vCPUs (AMD EPYC).", "levels of the glass in the DFT code, once with HSE06 and twice with dielectric-dependent PBE0, 6 runs (120 atoms): 229 to 1,164 s each on 16 vCPUs (AMD EPYC, Intel Xeon).", "melt and quench of the insulator on the channel with PET-MAD, 10 runs (302 atoms): 689 to 1,858 s each on 16 vCPUs (AMD EPYC, Intel Xeon).", "r²SCAN relaxation of the stack in the DFT code, 10 runs (392 atoms): 281 to 630 s each on 16 vCPUs (AMD EPYC, Intel Xeon)."]}